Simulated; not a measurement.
{"material": "amorphous SiO₂/largely crystalline HfO₂ with an oxide layer of 75% Al and 25% Li", "family": "dipole layers between amorphous silica and largely crystalline hafnia", "design": {"dopant": "Al", "codopant": "Li", "share": 25}, "added_cations_1e14_per_cm2": {"Al": 5.44, "Li": 1.81}, "method": "Learned potentials made this structure. NEP89 quenched the two films, and PET-MAD relaxed them, and then, with every mass set to 25 u, melted the middle of the stack at 5000 K, held it at 3200 K for 4.5 ps, cooled it to 1400 K in 9 ps and then to 100 K, and relaxed it. r²SCAN at 500 eV (PAW, Γ point, dipole correction) then relaxed it for up to 12 steps, towards 0.12 eV/Å. Atoms tagged 0 stayed where the potentials put them, and those tagged 2 moved as one body. The undoped stacks' and crystalline oxides' values were calculated beforehand in the DFT code, with the same PAW files. A threshold shift is the vacuum step of a blank, which is the same stack with a layer of HfO₂, less this stack's.", "check_against_measurements": "This method missed its check: for six elements, differences between mean shifts were 0.32 V off, where 0.25 was allowed and predicting no change gives 0.44. That supports a large change's direction, and not its size. The other quantities are unchecked. Measured with Al alone, in other stacks: +40 mV for each 10¹⁴/cm² (Suarez-Segovia et al., IEEE Electron Device Letters), and +0.12 V for 0.56 nm of its oxide (Zheng et al., IEEE Transactions on Electron Devices, 2022). No measured shift was compared for Li.", "limits": "There is no silicon channel, gate metal or fixed charge, and the layer was put at the interface by hand. The potentials have no explicit long-range electrostatics. PET-MAD's energies favour large dipoles more than r²SCAN's do, so it probably exaggerates differences between layers. The slab's free faces can set its gap. The melt's height is fixed by an assumed volume for each oxide, which the added thickness mostly repeats.", "note": "This is one small glass. Its step scatters from glass to glass by 0.6 to 1.2 V, depending on the layer, so only the mean of many is a prediction. A state's shares are as the DFT code divides it among the atoms, and another division would give other shares.", "zero_of_the_shifts": "The blank only adds HfO₂ to HfO₂, which should shift nothing, yet its vacuum step lies 0.26 ± 0.05 V from that of the stack with no layer, for an unknown cause. So the zero of these shifts is unsure by about that much, and those from the blank were mostly more negative than the measured ones.", "threshold_shift_of_all_cells_V": {"mean": -0.305, "standard_error": 0.081, "cells": 128, "mean_from_the_stack_with_no_layer": -0.041}, "r2SCAN": {"vacuum_step_hafnia_less_silica_eV": -2.396, "slab_gap_eV": 2.856, "highest_filled_state_shares": {"Si": 0.05, "O": 0.93, "Hf": 0.0, "Al": 0.0, "Li": 0.02}, "lowest_empty_state_shares": {"Si": 0.0, "O": 0.39, "Hf": 0.61, "Al": 0.0, "Li": 0.0}, "threshold_shift_V": 0.617, "largest_force_left_eV_per_angstrom": 0.049, "dopants": {"Al": {"effective_coordination_number": 4.2, "oxygen_bond_angstrom": 1.796, "share_of_its_oxygens_on_Si": 0.46, "share_of_its_oxygens_on_Hf": 0.58}, "Li": {"effective_coordination_number": 2.7, "oxygen_bond_angstrom": 1.941, "share_of_its_oxygens_on_Si": 0.86, "share_of_its_oxygens_on_Hf": 0.29}}, "Si_O_Si_bridges": 41, "oxygens_on_one_Si": 14, "O_O_bonds": 0}, "structure_from_the_learned_potentials": {"cell_angstrom": [10.5, 10.5, 28.0], "elements": "Si O O Si O O O O O O O O O O Si O O O O Si O Si O Si O O O Si O O Si O Si Si O O O O O Si O O Si Si Si Si Si O O O O O O Si Si O O O Si Si Si Si O O O O O O Si Si O O O O O Hf O O Hf Hf O O O Hf Hf O Hf O Hf O O Hf O O O O O O O O O O Hf Hf O Hf O Hf Hf Hf O O Hf O O O O O O O O Hf O O O O O O Hf O O Hf O Hf Hf O Hf O Hf Hf Hf O O O O O Al O O Al O Li O O O O Al O Al Li Al Al", "tags": "011000001100101101111111010100100110011011101011111001101100001100000110122221121212221222111222221221211121111121112211121121211222111122212122111111111111111111", "positions_angstrom": [[5.218, 5.362, 7.848], [1.904, 5.838, 11.134], [8.686, 3.402, 9.205], [4.324, 3.213, 5.959], [1.137, 1.319, 5.774], [6.629, 0.207, 5.977], [0.399, 10.289, 7.929], [4.559, 6.758, 7.289], [3.001, 3.571, 10.043], [2.882, 0.993, 9.175], [2.836, 3.386, 5.317], [2.194, 7.564, 6.505], [0.616, 7.938, 9.863], [7.838, 1.337, 8.094], [2.126, 2.443, 9.152], [8.011, 5.888, 9.534], [4.456, 1.588, 6.088], [9.292, 9.688, 9.698], [0.663, 9.024, 13.527], [6.497, 4.72, 13.208], [5.417, 5.65, 9.441], [3.988, 10.271, 9.146], [4.676, 10.178, 10.604], [5.181, 1.943, 14.126], [0.028, 6.51, 5.356], [10.319, 0.99, 11.714], [10.154, 7.907, 7.51], [0.472, 6.473, 10.626], [5.563, 3.87, 5.083], [4.366, 4.037, 7.381], [0.19, 2.58, 11.428], [4.326, 9.26, 6.136], [7.028, 4.199, 5.784], [9.144, 4.897, 8.923], [9.949, 6.444, 11.872], [3.38, 8.829, 8.501], [7.637, 2.713, 5.993], [2.554, 6.857, 14.049], [4.416, 1.004, 13.004], [1.472, 2.885, 6.053], [3.705, 4.62, 12.427], [8.746, 9.568, 12.156], [9.595, 9.201, 13.594], [0.607, 7.782, 6.186], [2.477, 4.34, 11.424], [0.201, 0.11, 6.307], [9.108, 0.19, 10.956], [6.779, 7.363, 11.239], [9.531, 3.566, 11.909], [4.063, 2.237, 15.279], [6.004, 9.397, 12.845], [1.792, 2.91, 7.645], [9.182, 0.542, 5.996], [6.692, 5.988, 10.436], [7.526, 2.245, 9.389], [9.522, 5.233, 7.406], [6.087, 2.801, 9.532], [0.682, 2.423, 9.877], [10.381, 8.952, 8.742], [7.81, 1.194, 6.492], [5.103, 0.162, 6.529], [3.623, 8.076, 7.075], [0.045, 5.292, 9.609], [7.956, 1.245, 10.653], [5.194, 0.178, 8.137], [0.514, 9.245, 5.472], [6.644, 5.122, 7.08], [0.252, 3.848, 5.58], [9.777, 5.136, 5.819], [4.644, 10.023, 12.225], [6.423, 4.853, 11.597], [8.309, 4.967, 5.097], [5.854, 3.294, 13.559], [5.41, 8.463, 21.093], [5.412, 5.744, 20.908], [1.914, 6.999, 22.49], [1.913, 5.745, 20.908], [6.403, 1.089, 14.697], [8.954, 5.528, 18.67], [5.408, 1.743, 22.482], [7.14, 9.757, 19.259], [3.659, 0.45, 22.846], [3.659, 10.172, 19.041], [7.16, 9.581, 21.378], [0.161, 4.336, 21.396], [1.908, 3.218, 21.1], [3.68, 8.983, 17.0], [7.157, 2.89, 22.916], [8.907, 1.743, 22.484], [8.91, 3.222, 21.103], [7.952, 5.08, 13.732], [3.8, 3.549, 16.955], [7.261, 1.835, 19.323], [7.159, 8.145, 22.912], [1.904, 0.495, 20.895], [8.914, 5.75, 20.914], [8.907, 0.496, 20.895], [1.912, 8.465, 21.092], [4.7, 7.266, 16.871], [0.158, 2.89, 22.917], [5.409, 0.492, 20.894], [5.819, 4.427, 16.698], [3.66, 4.333, 21.388], [1.732, 0.777, 18.77], [0.239, 4.448, 19.317], [6.154, 6.366, 16.078], [3.662, 8.147, 22.911], [1.832, 5.836, 18.79], [7.105, 3.144, 17.796], [1.25, 5.895, 15.381], [10.425, 6.984, 18.827], [3.406, 4.657, 18.732], [5.411, 6.997, 22.491], [5.519, 5.834, 14.089], [8.079, 6.424, 16.985], [3.111, 9.357, 15.174], [7.157, 0.449, 22.851], [3.664, 5.702, 22.863], [5.424, 10.071, 17.016], [9.079, 3.832, 17.482], [1.09, 4.843, 17.101], [3.661, 9.582, 21.375], [7.266, 4.592, 19.212], [7.855, 1.237, 17.063], [7.161, 5.702, 22.869], [6.97, 8.23, 15.615], [8.911, 8.468, 21.1], [10.393, 1.732, 18.548], [8.763, 0.416, 18.758], [5.411, 3.217, 21.097], [0.168, 5.703, 22.872], [1.907, 1.743, 22.483], [1.531, 3.216, 12.15], [5.597, 0.545, 18.818], [7.254, 10.292, 15.804], [2.218, 7.479, 17.661], [0.162, 9.584, 21.376], [0.156, 0.448, 22.852], [8.913, 7.0, 22.497], [0.366, 8.543, 17.653], [7.16, 4.336, 21.394], [5.114, 2.302, 17.941], [3.658, 2.891, 22.912], [0.165, 8.146, 22.91], [3.169, 4.847, 15.438], [10.465, 7.444, 15.921], [0.331, 3.329, 17.864], [8.979, 9.228, 17.194], [0.142, 9.839, 19.267], [3.744, 5.533, 13.897], [8.999, 10.164, 14.734], [3.012, 0.729, 14.647], [3.326, 9.162, 12.48], [2.097, 2.471, 17.671], [0.167, 4.961, 14.209], [8.641, 7.85, 13.826], [9.523, 5.036, 12.876], [1.742, 10.03, 17.252], [8.689, 7.776, 15.862], [4.998, 3.731, 10.496], [2.357, 8.599, 13.751], [7.349, 8.37, 12.494]]}, "structure_after_r2SCAN": {"cell_angstrom": [10.5, 10.5, 28.0], "elements": "Si O O Si O O O O O O O O O O Si O O O O Si O Si O Si O O O Si O O Si O Si Si O O O O O Si O O Si Si Si Si Si O O O O O O Si Si O O O Si Si Si Si O O O O O O Si Si O O O O O Hf O O Hf Hf O O O Hf Hf O Hf O Hf O O Hf O O O O O O O O O O Hf Hf O Hf O Hf Hf Hf O O Hf O O O O O O O O Hf O O O O O O Hf O O Hf O Hf Hf O Hf O Hf Hf Hf O O O O O Al O O Al O Li O O O O Al O Al Li Al Al", "tags": "011000001100101101111111010100100110011011101011111001101100001100000110122221121212221222111222221221211121111121112211121121211222111122212122111111111111111111", "positions_angstrom": [[5.218, 5.362, 7.848], [1.853, 5.822, 11.128], [8.635, 3.408, 9.2], [4.324, 3.213, 5.959], [1.137, 1.319, 5.774], [6.629, 0.207, 5.977], [0.399, 10.289, 7.929], [4.559, 6.758, 7.289], [2.941, 3.547, 10.02], [2.864, 0.968, 9.182], [2.836, 3.386, 5.317], [2.194, 7.564, 6.505], [0.568, 7.929, 9.89], [7.838, 1.337, 8.094], [2.091, 2.405, 9.137], [7.977, 5.899, 9.526], [4.456, 1.588, 6.088], [9.252, 9.683, 9.654], [0.56, 9.033, 13.501], [6.404, 4.676, 13.167], [5.375, 5.638, 9.44], [3.984, 10.264, 9.13], [4.678, 10.13, 10.583], [5.008, 1.925, 14.04], [0.028, 6.51, 5.356], [10.253, 0.948, 11.686], [10.154, 7.907, 7.51], [0.416, 6.452, 10.63], [5.563, 3.87, 5.083], [4.366, 4.037, 7.381], [0.12, 2.537, 11.381], [4.326, 9.26, 6.136], [7.028, 4.199, 5.784], [9.103, 4.896, 8.909], [9.89, 6.395, 11.88], [3.38, 8.829, 8.501], [7.637, 2.713, 5.993], [2.425, 6.8, 13.975], [4.284, 0.955, 12.926], [1.472, 2.885, 6.053], [3.629, 4.559, 12.39], [8.656, 9.531, 12.084], [9.49, 9.219, 13.539], [0.607, 7.782, 6.186], [2.401, 4.309, 11.386], [0.201, 0.11, 6.307], [9.037, 0.173, 10.909], [6.691, 7.353, 11.222], [9.442, 3.505, 11.852], [3.84, 2.201, 15.144], [5.928, 9.386, 12.879], [1.792, 2.91, 7.645], [9.182, 0.542, 5.996], [6.649, 5.977, 10.417], [7.478, 2.248, 9.369], [9.522, 5.233, 7.406], [6.039, 2.802, 9.504], [0.633, 2.362, 9.842], [10.381, 8.952, 8.742], [7.81, 1.194, 6.492], [5.103, 0.162, 6.529], [3.623, 8.076, 7.075], [-0.004, 5.265, 9.624], [7.889, 1.236, 10.633], [5.194, 0.178, 8.137], [0.514, 9.245, 5.472], [6.644, 5.122, 7.08], [0.252, 3.848, 5.58], [9.777, 5.136, 5.819], [4.568, 9.972, 12.189], [6.383, 4.834, 11.564], [8.309, 4.967, 5.097], [5.732, 3.252, 13.478], [5.189, 8.289, 20.938], [5.191, 5.57, 20.754], [1.693, 6.825, 22.336], [1.692, 5.571, 20.754], [6.2, 1.102, 14.696], [8.753, 5.355, 18.526], [5.187, 1.569, 22.327], [6.934, 9.58, 19.111], [3.438, 0.276, 22.692], [3.45, 9.994, 18.893], [6.938, 9.407, 21.224], [-0.06, 4.162, 21.242], [1.687, 3.044, 20.945], [3.49, 8.855, 16.897], [6.936, 2.716, 22.761], [8.686, 1.569, 22.33], [8.689, 3.048, 20.949], [7.863, 5.016, 13.708], [3.625, 3.431, 16.857], [7.054, 1.664, 19.175], [6.938, 7.971, 22.758], [1.683, 0.321, 20.741], [8.693, 5.576, 20.76], [8.686, 0.322, 20.741], [1.691, 8.291, 20.938], [4.532, 7.155, 16.846], [-0.063, 2.716, 22.763], [5.188, 0.318, 20.74], [5.63, 4.288, 16.596], [3.439, 4.159, 21.234], [1.509, 0.612, 18.615], [0.033, 4.263, 19.164], [5.966, 6.252, 16.032], [3.441, 7.973, 22.756], [1.622, 5.66, 18.648], [6.912, 2.969, 17.642], [1.129, 5.803, 15.299], [10.238, 6.807, 18.705], [3.206, 4.485, 18.674], [5.19, 6.823, 22.337], [5.407, 5.774, 14.031], [7.891, 6.288, 16.884], [2.992, 9.292, 15.074], [6.936, 0.275, 22.697], [3.443, 5.528, 22.709], [5.235, 9.928, 16.874], [8.883, 3.675, 17.322], [0.924, 4.662, 16.966], [3.44, 9.408, 21.22], [7.072, 4.413, 19.065], [7.657, 1.05, 16.937], [6.94, 5.528, 22.714], [6.78, 8.087, 15.492], [8.69, 8.294, 20.946], [10.178, 1.559, 18.378], [8.558, 0.227, 18.599], [5.19, 3.043, 20.942], [-0.053, 5.529, 22.717], [1.686, 1.569, 22.328], [1.448, 3.188, 12.108], [5.401, 0.385, 18.663], [7.057, 10.172, 15.614], [2.005, 7.284, 17.469], [-0.059, 9.41, 21.222], [-0.065, 0.274, 22.697], [8.692, 6.826, 22.342], [0.169, 8.362, 17.517], [6.939, 4.162, 21.239], [4.912, 2.146, 17.802], [3.437, 2.717, 22.758], [-0.056, 7.972, 22.756], [3.068, 4.815, 15.383], [10.269, 7.277, 15.8], [0.13, 3.154, 17.701], [8.795, 9.066, 17.018], [-0.076, 9.669, 19.121], [3.631, 5.489, 13.836], [8.836, 10.228, 14.601], [2.84, 0.665, 14.509], [3.258, 9.086, 12.408], [1.902, 2.308, 17.554], [0.086, 4.827, 14.137], [8.542, 7.86, 13.785], [9.43, 4.958, 12.827], [1.528, 9.853, 17.12], [8.5, 7.625, 15.732], [4.937, 3.73, 10.456], [2.243, 8.536, 13.655], [7.263, 8.358, 12.463]]}, "run_times": ["melt and quench of 2 cells with the learned potential PET-MAD, 64 runs (162 atoms): 2,732 to 5,122 s each on 4 vCPUs (AMD EPYC, Intel Xeon).", "r²SCAN relaxation, 128 runs (162 atoms): 128 to 1,038 s each on 16 vCPUs (AMD EPYC, Intel Xeon).", "HSE06 single point, 4 runs (162 atoms): 562 to 957 s each on 16 vCPUs (AMD EPYC, Intel Xeon)."]}